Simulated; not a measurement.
{"title": "Diffusion of Ir through OsAl, by Al vacancies", "series": ["Guests in OsAl, on the Al site", "Ir in intermetallic compounds, on a host atom's site"], "method": "Plane-wave PAW DFT in our DFT code, in a neutral periodic cell of the ideal crystal, of fixed size, at 0 K, with no zero-point energy or spin–orbit coupling. The learned potentials PET-MAD-S 1.6 and PET-OMat-S 1.0 proposed starting structures, and give none of the values. r²SCAN relaxed them with quicker settings: a 2×2×2 k-mesh, a smearing of 0.2 eV, coarser grids, larger cores for a host's late metals, and plane waves that fade out around 390 eV. r²SCAN's energies are single points at those structures, on a 5×5×5 mesh (interpolated from a coarser one) with that cutoff at 570 eV and a search for lower electronic and magnetic states, and are extrapolated from a smearing of 0.1 eV to none. PBEsol, RPBE and optB86b-vdW gave single points on the coarse mesh, with spin only where r²SCAN has moments and with those structures stretched to each one's own lattice, and take r²SCAN's correction for the mesh.", "search": "As the barrier was high, each potential led a search of its own. In the one that is kept, the potential found 13 forms and tried 78 paths between them. Over both, r²SCAN made 41 relaxations, screened the saddles that could matter by single points, and made 16 climbing-image elastic bands, from bent starts. No saddle's vibrations were calculated. The search allows one vacancy, within 5.4 Å of the guest, and at most one host atom on a wrong site, so it leaves out clusters of vacancies. This is diffusion through the perfect lattice, while in a real film grain boundaries are often much faster.", "definitions": "The migration barrier is the highest saddle of the lowest path found on which the guest can travel without end, over the defect's lowest form. The pair has to travel as a whole, so the vacancy must also get round the guest, or leave it and come back. A binding energy is positive where the two attract. The activation energies are the highest saddle over the lone guest on its site, with and without the cost of making the vacancy, and hold at low temperature while few guests are paired. But where a vacancy costs less than the binding energy, most guests on these sites are paired in equilibrium, so the one with equilibrium vacancies counts from the pair, and equals the migration barrier. Clusters aren't allowed for. A guest that prefers another sort of site has to pay that difference too. A removed host atom goes to a reservoir at either of two limits. Each is where the host meets that pure element (hexagonal close-packed Os; face-centred cubic Al) or, if that comes first, where the other element's vacancies cost nothing. Each method has its own limits, which are named as in r²SCAN. These are outer bounds, which ignore antisites, the host's other compounds and any that the guest would form. A relaxation volume is by how much the defect would swell a free crystal, and directions are on the conventional cell's three axes.", "known_errors": "Against measurements, the main method's activation energies with equilibrium vacancies, taken at a pure element's chemical potential or midway between the two and not at these records' narrower limits, were 51% off on average (2.25 eV, and at worst 101% too high, for Mo in MoSi₂) for 10 cases in TiC, ZrC, NbC, NiAl, MoSi₂, TiSi₂, CoSi₂ and TiN, and 9 were too high. That misses our mark for the values. The other functionals erred alike. The cell's size and the search's limits explain a part. The rest, which wasn't tested, is probably that real samples are off stoichiometry, and diffuse by clusters of defects or along boundaries. So diffusion in a real film may be many decades faster. The barrier wasn't checked apart from the other terms. In tests, a final mesh 1.6 times as dense moved 9 barriers by 0.01 eV on average (0.4% of their size, and 0.03 eV at most), and 21 vacancies' formation energies by 0.03 eV on average (1.4% of their size, and 0.13 eV at most). Cells of twice the size moved 14 barriers by 0.09 eV on average (3.0% of their size, and 0.39 eV at most), and 12 vacancies' formation energies by 0.07 eV on average (2.3% of their size, and 0.29 eV at most). VASP in our DFT code's place moved 7 barriers by 0.01 eV on average (0.3% of their size, and 0.02 eV at most), and 4 vacancies' formation energies by 0.01 eV on average (0.3% of their size, and 0.02 eV at most). The search can miss a lower path or form. Of 53 routes that a test searched again, twice as hard and with other potentials, 4 ended with a saddle or a resting form over 0.1 eV lower, and 2 with one that much higher, by up to 23% of the barrier. Binding energies are less sure in proportion. The denser mesh moved 7 of them by 0.03 eV on average (9% of their size, and 0.06 eV at most), and the larger cells moved 10 by 0.04 eV (10%, and 0.14 eV at most).", "doubts": ["Some of these results are doubtful; see the notes after them."], "host": {"name": "OsAl", "structure": "CsCl type", "space_group": "Pm-3m (221)", "r²SCAN lattice constants, Å": [2.998, 2.998, 2.998], "r²SCAN bulk modulus, GPa": 253, "supercell": "108 sites, at least 12.72 Å from their images", "formation energy, eV per atom": {"r²SCAN": -0.44, "PBEsol": -0.35, "RPBE": -0.36, "optB86b-vdW": -0.37}, "r²SCAN mean Bader charges, e": {"Os": -2.29, "Al": 2.29}, "r²SCAN chemical potentials, in eV from the pure elements'": {"Os-rich": {"Os": 0.0, "Al": -0.89}, "Al-rich": {"Os": -0.89, "Al": 0.0}}}, "values": {"migration barrier, eV": {"r²SCAN": 4.85, "PBEsol": 4.72, "RPBE": 4.36, "optB86b-vdW": 4.43}, "vacancy's formation energy, eV": {"against pure Al": {"r²SCAN": 3.09, "PBEsol": 3.01, "RPBE": 2.78, "optB86b-vdW": 2.98}, "Os-rich": {"r²SCAN": 2.2, "PBEsol": 2.31, "RPBE": 2.06, "optB86b-vdW": 2.25}, "Al-rich": {"r²SCAN": 3.09, "PBEsol": 3.01, "RPBE": 2.78, "optB86b-vdW": 2.98}}, "activation energy with equilibrium vacancies, eV": {"Os-rich": {"r²SCAN": 5.95, "PBEsol": 5.8, "RPBE": 5.29, "optB86b-vdW": 5.47}, "Al-rich": {"r²SCAN": 6.83, "PBEsol": 6.51, "RPBE": 6.01, "optB86b-vdW": 6.21}}, "the lone vacancy": "It rebuilds itself, which gains 1.41 eV in r²SCAN with the quicker settings. Empty or shared site: Os. An atom of Os stands on a site of Al.", "binding energy of the lowest pair, eV": {"r²SCAN": 1.1, "PBEsol": 1.22, "RPBE": 1.13, "optB86b-vdW": 1.21}, "activation energy at a fixed concentration of vacancies, eV": {"r²SCAN": 3.74, "PBEsol": 3.49, "RPBE": 3.23, "optB86b-vdW": 3.22}, "the path's highest hop that moves the guest": {"in which": "the guest moves 2.29 Å", "its top over the lowest pair, eV": {"r²SCAN": 2.56, "PBEsol": 2.54, "RPBE": 2.32, "optB86b-vdW": 2.39}}, "directions": "That barrier is for travel in all three dimensions.", "agreement": "r²SCAN, PBEsol, RPBE and optB86b-vdW put the migration barrier from 4.36 to 4.85 eV, a spread of 10% of r²SCAN's value."}, "rates": {"about": "Each is log₁₀ of a rate in s⁻¹, as ν exp(−E/kT) with that functional's energy. ν is 7.1 THz, the frequency in a sine-shaped well of the limiting hop's r²SCAN height, length and mass. That leaves out the entropy and the number of equivalent hops, which can add two or more decades, and an error of 0.1 eV is 0.75 decades at 400 °C.", "one pair's passages over the highest saddle": {"100 °C": {"r²SCAN": -52.6, "PBEsol": -50.8, "RPBE": -46.1, "optB86b-vdW": -47.0}, "400 °C": {"r²SCAN": -23.4, "PBEsol": -22.5, "RPBE": -19.8, "optB86b-vdW": -20.3}, "800 °C": {"r²SCAN": -9.9, "PBEsol": -9.3, "RPBE": -7.6, "optB86b-vdW": -8.0}}}, "the lowest form, in r²SCAN": {"form": "The guest is on a site of Al, 0.3 Å from its centre. Empty or shared site: Os (2.3 Å from the guest). An atom of Os (2.6 Å from the guest) stands on a site of Al.", "guest's nearest atoms' distances, Å": {"Os": [2.57, 2.58, 2.58, 2.6, 2.65, 2.7, 2.71, 2.75], "Al": [2.81, 2.82, 3.21, 3.22, 3.24]}, "guest's Bader charge, e": -0.5, "guest's Bader volume, Å³": 17.1, "guest's moment, μB": 0.0, "relaxation volume, Å³": -0.5, "atoms around the guest (x y z from it, Å)": "Os 1.37 -1.32 1.74; Os 1.34 1.75 -1.34; Os -1.74 -1.32 -1.37; Os -0.01 -2.60 0.02; Os -1.64 -1.30 1.63; Os 1.33 1.68 1.66; Os -1.66 1.68 -1.33; Os -1.58 1.60 1.58; Al -0.14 0.19 -2.80; Al 2.81 0.19 0.14; Al -0.16 0.20 3.20; Al -3.21 0.21 0.15; Al -0.17 3.23 0.16"}, "the highest saddle, in r²SCAN": {"on a hop in which": "an atom of Al moves 3.11 Å", "that atom's nearest atoms' distances, Å": {"Os": [2.36, 2.36, 2.37, 2.37]}, "guest's nearest atoms' distances, Å": {"Os": [2.54, 2.54, 2.59, 2.59, 2.67, 2.67, 2.72, 2.72], "Al": [2.94, 3.06, 3.09, 3.09, 3.12, 3.19]}, "guest's Bader charge, e": -0.35, "guest's Bader volume, Å³": 15.7, "guest's moment, μB": 0.65, "relaxation volume, Å³": 4.1, "atoms around the guest (x y z from it, Å)": "Os 1.41 -1.49 -1.51; Os 1.41 1.49 -1.51; Os 1.16 1.75 1.52; Os 1.16 -1.75 1.53; Os -1.68 -1.52 1.41; Os -1.68 1.52 1.41; Os -1.66 -1.47 -1.57; Os -1.66 1.47 -1.57; Al -0.27 0.00 2.92; Al -0.13 0.00 -3.06; Al -0.24 3.07 -0.16; Al -0.24 -3.07 -0.15; Al 2.76 0.00 1.45; Al -3.19 0.00 -0.07"}, "path": {"about": "Energies here are r²SCAN's with the quicker settings, over form A, which is the lowest with the final ones. These hops can be repeated without end, and each round advances the guest by 2.12 Å along [0 1 1] on average.", "forms": {"A": {"energy, eV": 0.0, "form": "The guest is on a site of Al, 0.3 Å from its centre. Empty or shared site: Os (2.3 Å from the guest). An atom of Os (2.6 Å from the guest) stands on a site of Al."}, "B": {"energy, eV": 2.1, "form": "The guest is on a site of Al, 0.19 Å from its centre. Empty site: Al (2.8 Å from the guest)."}, "C": {"energy, eV": 2.39, "form": "The guest is on a site of Al, 0.13 Å from its centre. Empty site: Al (4.1 Å from the guest)."}, "D": {"energy, eV": 0.85, "form": "The guest is on a site of Os, 0.05 Å from its centre. Empty or shared site: Al (2.6 Å from the guest). An atom of Os (2.6 Å from the guest) stands on a site of Al."}, "E": {"energy, eV": 1.1, "form": "The guest is on a site of Os, 0.05 Å from its centre. Empty or shared site: Al (2.6 Å from the guest). An atom of Os (2.7 Å from the guest) stands on a site of Al."}}, "hops": [{"from": "A", "to": "B", "in which": "an atom of Os moves 2.26 Å", "top, eV": 3.1}, {"from": "B", "to": "C", "in which": "an atom of Al moves 3.11 Å", "top, eV": 4.87}, {"from": "C", "to": "B", "in which": "an atom of Al moves 3.11 Å", "top, eV": 4.87}, {"from": "B", "to": "A", "in which": "an atom of Os moves 2.26 Å", "top, eV": 3.1}, {"from": "A", "to": "D", "in which": "the guest moves 2.29 Å", "top, eV": 2.62}, {"from": "D", "to": "E", "in which": "an atom of Al moves 3.02 Å", "top, eV": 3.63}, {"from": "E", "to": "D", "in which": "an atom of Al moves 3.02 Å", "top, eV": 3.63}, {"from": "D", "to": "A", "in which": "the guest moves 2.29 Å", "top, eV": 2.62}]}, "notes_on_the_results": {"doubts": ["A host atom's hop limits the path, and atoms can take wrong sites well under its top. Cycles with two host atoms on wrong sites weren't tried, so the barrier is an upper bound."]}, "run_times": ["r²SCAN relaxation of the perfect supercell, in our DFT code (108 atoms): 31 s on 16 vCPUs (AMD EPYC).", "r²SCAN single points at the full cutoff, on the fine mesh with a search for lower electronic states, and on the coarse mesh, in our DFT code, 6 runs (107 to 108 atoms): 37 to 50 s each on one H100.", "single points in PBEsol, RPBE, optB86b-vdW, in our DFT code, 4 runs (107 to 108 atoms): 12 to 36 s each on one H100.", "relaxations of a reference crystal or molecule in each functional, in our DFT code, 8 runs (1 to 2 atoms): 6 to 20 s each on 8 vCPUs (AMD EPYC).", "a search for forms and paths with the learned potential PET-MAD-S 1.6, which only proposes structures (107 atoms): 1,014 s on 8 vCPUs (AMD EPYC).", "a stretch of the search for the lowest path, which is many r²SCAN relaxations and elastic bands, in our DFT code, 2 runs (107 atoms): 357 to 565 s each on one H100.", "a search for forms and paths with the learned potential PET-OMat-S 1.0, which only proposes structures (107 atoms): 801 s on 8 vCPUs (Intel Xeon).", "a search for single sites' forms with the learned potential PET-MAD-S 1.6, which only proposes structures, 2 runs (107 to 108 atoms): 70 to 162 s each on 4 vCPUs (AMD EPYC, Intel Xeon).", "r²SCAN relaxations of one site, in our DFT code, 2 runs (107 to 108 atoms): 82 to 150 s each on 8 vCPUs (AMD EPYC, AMD EPYC 9755)."]}